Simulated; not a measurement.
{"formula": "CsBi2CuS4", "space_group": "Cmc2_1", "property": "lattice thermal conductivity", "of": {"temperature_K": 600}, "method": {"name": "the phonons' Boltzmann equation with three-phonon, four-phonon and isotope scattering, and wave-like tunnelling between branches, on forces from r²SCAN+rVV10", "program": "The DFT code, phono3py 4.13 and FourPhonon 1.3, with our own scripts for the force constants", "known_error": "In our tests near 300 K, some in PBEsol, crystals that were too anharmonic for this method or had imaginary modes came out at 0.3 to 4 times the measured value."}, "notes": ["An element's sites are numbered in the order in which the structure lists them.", "Wavevectors q are in the reciprocal axes of the conventional cell.", "The vibrations are calculated without spin–orbit coupling, which can shift them with such heavy atoms.", "The remaining notes are on the crystal's structure and ground state.", "The ground state's two gaps alone don't show whether spin–orbit coupling has inverted the bands.", "r²SCAN+rVV10 puts Cu's and Ag's filled d levels too high, so such a compound's gap is typically 0.6 to 1.1 eV too narrow, and can close.", "With spin–orbit coupling a gap in r²SCAN+rVV10 is usually too narrow, unless the bands are inverted, so it needn't be nearer the real one than the gap without."], "caution": "Some of these results are doubtful; see the notes after them.", "values": {"conductivity_W_per_m_K": null}, "structure": {"cell": {"a": 4.054, "b": 14.155, "c": 14.423}, "sites": [["Cs", "4a", 0, 0.1038, 0], ["Bi", "4a", 0, 0.3591, 0.1984], ["Bi", "4a", 0, 0.3718, 0.8102], ["Cu", "4a", 0, 0.1603, 0.5063], ["S", "4a", 0, 0.0033, 0.7575], ["S", "4a", 0, 0.2568, 0.6395], ["S", "4a", 0, 0.258, 0.3571], ["S", "4a", 0, 0.4099, 0.9932]], "relaxed_in": "r²SCAN+rVV10", "starting_structure": "a measured one from the Crystallography Open Database"}, "ground_state": {"method": "r²SCAN+rVV10", "program": "dft", "energy_above_hull_meV_per_atom": 3, "magnetic_order": "none"}, "notes_on_the_results": {"notes": ["The conductivity isn't settled, since in displacements as large as thermal motion's at 600 K the cubic forces are 33.5% of the harmonic ones, and we trust force constants of the lattice at rest only up to 30%. The fitted force constants give no imaginary phonon.", "Its phonons' widths are on average 26.0% of their frequencies, counting none as over 100%, where we trust this perturbation theory only up to 8%. Without four-phonon scattering, whose calculated rates are unsure once they are so high, the mean width would be 15.0%. The solution itself came to 0.53 W/(m K), as a mean over directions. That and the figures below may be far off, and count as no values. In our tests, crystals that were too anharmonic mostly came out at 0.4 to 0.9 times their measured conductivities, but CuI at 4 times. The force constants were fitted to the forces in 86 randomly displaced supercells, with Born charges found by perturbation theory with r²SCAN.", "By direction, the solution came to 0.77 W/(m K) along a, 0.42 along b and 0.39 along c.", "The heat capacity is 1.58 MJ/(m³ K). In displacements as large as classical thermal motion's, the cubic forces are 34% of the harmonic ones. The strongest bonds set that figure, which says little of a loosely held atom. Over all the modes, most of which carry little heat, the phonons' widths are on average 26.0% of their frequencies, and would be 15.0% without four-phonon scattering. Four-phonon collisions make 33% of the scattering of those that carry the heat.", "Half of the heat is carried by phonons below 28 cm⁻¹, and nine tenths below 146, in a spectrum that reaches 317 and whose widest gap runs from 274 to 303. Half is carried by free paths of over 2.2 nm, in modes that hold 0.91% of the heat capacity. Half is carried by phonons that are faster than 1.7 km/s, and half by those that live longer than 1.5 ps. These medians follow whichever modes still carry the heat, so more scattering can raise them.", "By frequency, in steps of 20 cm⁻¹ from zero, the shares of the heat are 33, 28, 11, 6, 3, 5, 3, 3, 2 and 1%, with 5% above 200. By branch, counted from the lowest at each wavevector, the first 6 carry 26, 23, 9, 3, 4 and 1%, and the other 42 together 35%.", "These are the 8 modes with the largest shares of the heat on this mesh of 750 wavevectors, each with its number of equivalent wavevectors, its frequency, speed and lifetime, and their joint share: branch 2 at q = (0, 0, 1/5), ×2, 9 cm⁻¹, 1.8 km/s, 37 ps, 3.4%; branch 1 at q = (1/15, 0, 0), ×2, 9 cm⁻¹, 2.1 km/s, 21 ps, 3.3%; branch 1 at q = (1/15, 1/5, 1/5), ×8, 13 cm⁻¹, 2.0 km/s, 7.4 ps, 3.0%; branch 2 at q = (1/15, 0, 0), ×2, 13 cm⁻¹, 2.4 km/s, 11 ps, 2.4%; branch 1 at q = (1/15, 1/5, 0), ×4, 10 cm⁻¹, 1.9 km/s, 11 ps, 2.1%; branch 2 at q = (1/15, 0, 1/5), ×4, 15 cm⁻¹, 2.2 km/s, 7.5 ps, 2.0%; branch 2 at q = (1/15, 1/5, 0), ×4, 13 cm⁻¹, 1.8 km/s, 10.0 ps, 1.8%; branch 3 at q = (1/15, 0, 0), ×2, 21 cm⁻¹, 3.4 km/s, 3.8 ps, 1.6%. The modes nearest Γ also stand for the longer waves that the mesh misses, so their shares, and those of the lowest frequencies, depend on the mesh. The four-phonon rates are sampled at random, so the lifetime and share of a mode that is scattered mostly that way can be far off.", "It would be 20% higher without four-phonon scattering, the same with one isotope of each element, and the same by relaxation times, which treat every collision as resisting the flow. Tunnelling between modes gives 70% of it, or 0.37 W/(m K), which is left out of the shares of the heat above. Our own correction for the longest sound waves, which phono3py's mesh samples poorly, gives 4% of the conductivity. In grains of 100 nm, whose walls scatter every phonon, it is 0.52 W/(m K), or 98% as much. That includes 0.37 W/(m K) of tunnelling, which was calculated again with the walls' scattering added to the modes' widths. Of the heat in those grains, tunnelling aside, half is carried below 32 cm⁻¹ and nine tenths below 151, and the lowest three branches carry 54%. With tunnelling, the conductivity within such a grain is 0.75 W/(m K) along a, 0.42 along b and 0.38 along c. Tunnelling isn't calculated again for the mean values without four-phonon scattering and with one isotope of each element, but is held at 0.37 W/(m K).", "By the fitted force constants, the lowest optical mode at Γ is 26 cm⁻¹, with 84% of its kinetic energy on Bi (43% on Bi1 and 41% on Bi2); and the lowest mode of the waves that double the cell, at q = (0, 0, 1/2), is 19 cm⁻¹, moving the atoms mostly along a, with 73% of its kinetic energy on Bi (37% on Bi1 and 36% on Bi2), 11% on S and 10% on Cs. Under 40 cm⁻¹ the fit can be off by tens of cm⁻¹, and can hide a weak instability. A mode can be low because its atoms are heavy, so these shares needn't show which atom is held most loosely.", "At 600 K its phonons are strongly damped. Heat then also shifts their frequencies, which is left out, and can change the value by a third or more.", "A separate calculation of its harmonic spectrum, by frozen waves, found no imaginary mode at its own wavevectors."]}, "run_times": {"this_property": ["Drawing of randomly displaced supercells: 1 s on 4 vCPUs (AMD EPYC).", "r²SCAN+rVV10 single point, 90 runs: from 13 s (48 atoms, 2×2×2 k-mesh) to 86 s (80 atoms, 16 k-points) on 16 vCPUs, summing to 45 min.", "r²SCAN DFPT permittivity and Born charges with their ground state (16 atoms, 96 k-points, 324-point k-mesh for the density and further k-points of its own for the field's response): 6.5 min on 16 vCPUs (Intel Xeon).", "phono3py and FourPhonon, phonon Boltzmann transport with three-phonon scattering and randomly sampled four-phonon processes, after a fit of force constants to given forces (16 atoms, 750 three-phonon q-points): 10 min on 16 vCPUs (Intel Xeon).", "Together these used 17 vCPU-hours."]}}